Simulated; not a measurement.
{"formula": "MgNb2O6", "space_group": "Pbcn", "property": "the electronic and static permittivities, Born charges and optical vibrations at Γ", "method": {"name": "the dielectric response, starting from the crystal as relaxed in PBE+D3", "program": "our DFT code", "run_in": "PBE+D3", "as_run": ["Our DFT code calculated the response to a field and the vibrations at Γ by perturbation theory in PBE+D3, for the relaxed crystal."], "by_quantity": ["birefringence: PBE+D3, of the electrons alone, at long wavelengths; in size", "refractive index: PBE+D3, of the electrons alone, at long wavelengths"], "in_general": "Perturbation theory gives the electronic permittivity and, except in most magnets, the Born charges. Where it can't take the ground state's functional, another stands in. Harmonic vibrations give the ions' part. Against measurements, r²SCAN's electronic permittivity was typically 5% off (HSE06's 2%), at worst 31% high or 66% low, and the top frequency 3%. Across 120 crystals, r²SCAN's static permittivity was typically 4% off below 20, and 21% above. Our DFT code gives the electrons' response and force constants. A repeat uses VASP. Our own scripts take slopes where runs give only forces or Berry phases, impose symmetry and sum rules, find the modes, and apply Gonze and Lee's formulas."}, "notes": ["Our DFT code calculated the response to a field and the vibrations at Γ by perturbation theory in PBE+D3, for the relaxed crystal."], "structure": {"cell": {"a": 14.228, "b": 5.733, "c": 5.035}, "sites": [["Mg", "4c", 0, 0.1663, 0.25], ["Nb", "8d", 0.1597, 0.3163, 0.7483], ["O", "8d", 0.0794, 0.1149, 0.5904], ["O", "8d", 0.0955, 0.3951, 0.0717], ["O", "8d", 0.2445, 0.375, 0.4206]], "relaxed_in": "PBE+D3", "starting_structure": "a measured one from the Crystallography Open Database"}, "values": {"electronic_permittivity": 4.89, "static_permittivity": 22.8, "refractive_index": 2.212, "birefringence": 0.22, "lowest_optical_vibration_at_Γ_in_cm⁻¹": 73, "highest_vibration_at_Γ_without_the_longitudinal_shift_in_cm⁻¹": 888, "highest_vibration_at_Γ_with_the_longitudinal_shift_in_cm⁻¹": 888}, "notes_on_the_results": {"notes": ["Electronic permittivity ε∞, with the ions held: 4.46 along a, 4.77 along b and 5.44 along c, with a mean of 4.89. Well below the gap and above the vibrations, the mean gives a refractive index of 2.212, and the birefringence is 0.220.", "Born charges in e, as means over directions: Mg +2.78 (principal values +2.31, +2.44 and +3.59), Nb +5.75 (principal values +4.42, +5.81 and +7.01), O1 −2.15 (principal values −3.82, −1.37 and −1.25), O2 −2.46 (principal values −4.12, −2.12 and −1.15), O3 −2.52 (principal values −4.36, −2.39 and −0.82).", "Static permittivity, with the ions free and the cell held: 14.6 along a, 20.5 along b and 33.4 along c, with a mean of 22.8. Of the 17.9 that the ions add to the mean, 2.82 comes from the vibration at 220 cm⁻¹ (kinetic energy 66% O, 20% Nb and 14% Mg), 1.68 from that at 160 cm⁻¹ (73% Nb and 22% O) and 1.56 from that at 210 cm⁻¹ (85% O and 11% Mg). The lowest vibration that adds 0.1 or more is at 132 cm⁻¹ (87% Nb), and adds 0.92. The polar vibrations' mean frequency, weighted by what each adds and taken over inverse squares, is 231 cm⁻¹.", "Optical vibrations at Γ, without the longitudinal shift, run from 73 to 888 cm⁻¹, and number 105. The lowest one's kinetic energy is 75% Nb and 25% O, and the highest one's 87% O and 13% Nb. With the field that a long polar wave brings, the polar vibrations reach 885 cm⁻¹ at most, so the highest frequency is still the 888 of one that isn't polar."]}, "run_times": {"this_calculation": ["Our DFT code, PBE+D3 DFPT Γ-point phonons, permittivity and Born charges with their ground state (36 atoms, 24 k-points, 96-point k-mesh for the field's response in a reduced basis): 9.4 min on 16 vCPUs (Intel Xeon)."]}}